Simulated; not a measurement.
{"formula": "La2ScNiRh2Sn3", "space_group": "Amm2", "property": "relaxed structure and formation energy", "method": {"name": "r²SCAN", "program": "dft", "known_error": "On alloys and other crystals with few anions or none in our tests, it missed measured formation enthalpies by 0.05 eV per atom and volumes by 1.5% on average. Its competing phases and elements may have used any of our builds. Put on one zero, their energies agreed within 0.13 meV per atom in nine of ten, but about one magnetic run in fifty ended in another state."}, "notes": ["A learned potential took the relaxation's first steps, and DFT finished it. No distortion of lower symmetry was looked for, except any that an order of spins or orbitals brings, so the crystal may be unstable against one.", "The values with spin–orbit coupling rest on a further run, with no atom moved. All the others leave it out.", "The hull is built from a list of measured and predicted phases of these elements, in the same method. Most of those were relaxed by a learned potential and then loosely by DFT, which in a few left the potential's cell as it was.", "In our tests the cohesive energies of 22 transition metals missed by 0.4 eV per atom on average, and a compound carries its elements' errors in proportion.", "The states at the Fermi level are averaged over about 0.1 eV.", "A label such as Sn1 counts that element's sites, in the structure's order.", "Our list of phases has no other structure of this formula, so none was compared.", "r²SCAN puts grey tin, the reference for Sn, about 0.1 eV per atom too far below white tin, the metal (against the real difference in Mehl et al., arXiv:2010.07168). So a metal's formation energy can be about 0.1 eV too high for each Sn atom, as our fit to measured intermetallics also finds, with a wide scatter. That changes its energy above the hull only where elemental Sn is a competing phase."], "structure": {"cell": {"a": 3.999, "b": 12.998, "c": 7.393}, "sites": [["La", "4d", 0, 0.2076, 0], ["Sc", "2a", 0, 0, 0.3833], ["Ni", "2a", 0, 0, 0.7757], ["Rh", "4e", 0.5, 0.1577, 0.2904], ["Sn", "2b", 0.5, 0, 0.0404], ["Sn", "4e", 0.5, 0.1172, 0.6594]], "relaxed_in": "r²SCAN", "before_relaxation": {"source": "a calculated one from the Open Quantum Materials Database", "space_group": "Amm2", "cell": {"a": 4.012, "b": 13.01, "c": 7.448}, "sites": [["La", "4d", 0, 0.2071, 0], ["Sc", "2a", 0, 0, 0.3862], ["Ni", "2a", 0, 0, 0.7831], ["Rh", "4e", 0.5, 0.1593, 0.2933], ["Sn", "2b", 0.5, 0, 0.0469], ["Sn", "4e", 0.5, 0.1182, 0.6611]]}}, "values": {"formation_energy_eV_per_atom": -0.79, "energy_above_hull_meV_per_atom": 71, "cohesive_energy_eV_per_atom": 4.92, "band_gap_eV": 0.0, "states_at_fermi_level_per_eV_per_atom": 0.58, "unenhanced_sommerfeld_coefficient_mJ_per_K2_per_mol_of_atoms": 1.38, "density_g_per_cm3": 8.15, "volume_Å3_per_atom": 21.35, "magnetic_order": "none", "formation_energy_with_spin_orbit_eV_per_atom": -0.79, "band_gap_with_spin_orbit_eV": 0.0, "states_at_fermi_level_with_spin_orbit_per_eV_per_atom": 0.58, "dimensions_of_bonding": 3, "is_polar": true, "nearest_neighbours_Å": {"Ni–Sn": 2.66, "Rh–Sn": 2.76, "Sc–Ni": 2.9, "La–Rh": 3.0}, "neighbours": {"La": "4 Rh (2 at 3.00 and 2 at 3.08 Å), 1 Ni at 3.17 Å, 6 Sn (2 at 3.25, 2 at 3.37 and 2 at 3.42 Å), 4 La (2 at 3.86 and 2 at 4.00 Å) and 2 Sc at 3.90 and 3.91 Å", "Sc": "1 Ni at 2.90 Å, 4 Rh at 2.94 Å and 6 Sn (2 at 3.23 and 4 at 3.24 Å)", "Ni": "6 Sn (4 at 2.66 and 2 at 2.80 Å), 1 Sc at 2.90 Å and 2 La at 3.17 Å", "Rh": "3 Sn (1 at 2.76, 1 at 2.78 and 1 at 3.08 Å), 2 Sc at 2.94 Å and 4 La (2 at 3.00 and 2 at 3.08 Å)", "Sn1": "2 Rh at 2.76 Å, 2 Ni at 2.80 Å, 2 Sn at 3.20 Å, 2 Sc at 3.23 Å and 4 La at 3.37 Å", "Sn2": "2 Ni at 2.66 Å, 2 Rh at 2.78 and 3.08 Å, 2 Sn at 3.05 and 3.20 Å, 2 Sc at 3.24 Å and 4 La (2 at 3.25 and 2 at 3.42 Å)"}, "shortest_distances_of_other_pairs_Å": {"Sc–Sc": 4.0, "Ni–Ni": 4.0, "Rh–Rh": 4.0}, "lowest_mixture_of_other_formulas": [{"formula": "LaNiSn2", "space_group": "Cmcm", "share_of_atoms": 0.444, "formation_energy_eV_per_atom": -0.698, "structure_is_from": "the Materials Project"}, {"formula": "LaRhSn", "space_group": "P-62m", "share_of_atoms": 0.333, "formation_energy_eV_per_atom": -0.937, "structure_is_from": "the Materials Project"}, {"formula": "ScRh", "space_group": "Pm-3m", "share_of_atoms": 0.222, "formation_energy_eV_per_atom": -1.075, "structure_is_from": "the Materials Project"}], "energy_above_that_mixture_meV_per_atom": 71}, "notes_on_the_results": {"notes": ["The formation energy is relative to double hcp La, hcp Sc (ferromagnetic in r²SCAN, unlike the real metal; the moments lower that metal by about 40 meV per Sc atom), ferromagnetic fcc Ni, fcc Rh and grey Sn.", "No lower state came from starting with parallel spins."]}, "run_times": {"relaxation_and_ground_state": ["The learned potential PET-OMat, first guess at the structure, which DFT may not use (9 atoms): 10 s on 4 vCPUs (AMD EPYC).", "r²SCAN single point, 5 runs (9 atoms): from 14 s (168 k-points, light settings) to 37 s (480 k-points) on 4 vCPUs (AMD EPYC), summing to 2.3 min.", "r²SCAN relaxation (9 atoms, 210 k-points, 6 steps): 20 s on 16 vCPUs (AMD EPYC).", "r²SCAN single point with band energies (9 atoms, 224 k-points, bands at 211 k-points): 23 s on 16 vCPUs (AMD EPYC).", "r²SCAN single point with density of states (9 atoms, 96 k-points, 768-point k-mesh for the density of states): 15 s on 16 vCPUs (AMD EPYC).", "r²SCAN+SOC single point with density of states (9 atoms, 96 k-points, 768-point k-mesh for the density of states): 40 s on 16 vCPUs (AMD EPYC).", "Together these used 36 vCPU-minutes."]}}